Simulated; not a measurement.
{"formula": "Se2S", "space_group": "C2", "property": "band gap", "method": {"name": "HSE06, without phonons or spin–orbit coupling, but for the values that name the coupling", "program": "dft", "known_error": "In our tests on 150 semiconductors to which it gave 1 to 4 eV, HSE06 missed the measured gap by 0.3 eV on average, and was up to about 1 eV too narrow in ionic ones."}, "notes": ["HSE06's band edges were sought on its k-mesh, at points where the ground state's bands lie at or near their edges, and where its own levels pointed to a narrower gap. So a place that symmetry doesn't fix is usually taken from those bands, and is only rough.", "Coordinates of k are in the reciprocal axes of the conventional cell."], "structure": {"cell": {"a": 7.286, "b": 4.447, "c": 4.825, "beta": 90.69}, "sites": [["Se", "4c", 0.1148, 0, 0.3256], ["S", "2a", 0, 0.3068, 0]], "relaxed_in": "r²SCAN+rVV10", "starting_structure": "a calculated one from the Alexandria database"}, "values": {"band_gap_eV": 2.04, "gap_type": "indirect", "valence_top_at": "zone-boundary point k = (1, 0, −0.5)", "conduction_bottom_at": "near k = (0, 0.66, 0.5)", "least_direct_gap_eV": 2.25, "least_direct_gap_at": "near k = (1, 0.29, −0.5)", "band_gap_with_spin_orbit_eV": 2.02}, "ground_state": {"method": "r²SCAN+rVV10", "program": "dft", "energy_above_hull_meV_per_atom": 35, "band_gap_eV": 1.45, "magnetic_order": "none"}, "notes_on_the_results": {"notes": ["The gap with spin–orbit coupling is HSE06's, less the 0.02 eV that the coupling takes from the gap in r²SCAN on this structure.", "The remaining notes are on the crystal's structure and ground state.", "The crystal's relaxation began in space group P1 with 3 atoms in the primitive cell, and ended within 0.03 Å of the higher symmetry of space group C2."]}, "run_times": {"this_property": ["HSE06 single point with band energies (3 atoms, 216 k-points, bands at 5 k-points): 20 s on 16 vCPUs (AMD EPYC).", "r²SCAN single point, 2 runs (3 atoms): 7 s (120 k-points) and 15 s (504 k-points) on 4 vCPUs (AMD EPYC).", "r²SCAN single point with band energies, 3 runs (3 atoms, 120 k-points): from 8 s (bands at 66 k-points) to 15 s (bands at 386 k-points) on 4 vCPUs (AMD EPYC), summing to 32 s.", "r²SCAN+SOC single point with band energies (3 atoms, 120 k-points, with a search for the band edges over many further k-points): 14 s on 16 vCPUs (AMD EPYC).", "Together these used 13 vCPU-minutes.", "Of these, the runs added for a study of the band edges with spin–orbit coupling (methods run: r²SCAN, r²SCAN+SOC) used 7.3 vCPU-minutes.", "A calculation may also rest on runs that weren't added for it."]}}